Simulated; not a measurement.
{"series": "on α-cristobalite SiO₂(101) with 4.9 single silanols per nm²: HfL₄ binds at O–H and loses L as HL", "what_changes": "the ligand L", "about": "These values are gathered from the members' own records, and the series may have further members that aren't given here. A pair of members is compared in the methods that have both. The methods disagree on it if two put it in opposite orders, each by more than any stated margin, and it's otherwise too close to tell if one is within that margin. Signs are counted likewise. A percentage is null where the mean size is within the margin. Agreement between methods doesn't show that they're right.", "quantities": [{"quantity": "the barrier from the lowest earlier minimum on the surface to the saddle, in eV", "methods_and_checks": ["Plane-wave PAW DFT on slabs in the DFT code, with no zero-point terms. A learned potential proposed the structures, r²SCAN+rVV10 converged them, and any other method is a single point on those. This sort of step missed our check against measurements. Against 4 measured apparent activation energies, of silanes with silica's OH and of water with Al–CH₃, with zero-point terms added, r²SCAN+rVV10 was off by 0.27 eV on average (31% of their mean size), and too low in 2. On the same structures the error was 0.26 eV (30%) in HSE06-D3(BJ), 0.28 eV (33%) in rev-vdW-DF2, 0.48 eV (56%) in RPBE. Of 5 differences over 0.3 eV between those cases, r²SCAN+rVV10 had the right sign in 3, and was off by 0.45 eV (55%) on average. One reference was measured in supercritical CO₂, and one is our slope through two measured rates. No barrier of a metal precursor, or on a nitride, was checked. As a rough test of energies, one molecule's ligand exchanges in r²SCAN+rVV10 released this share of a whole cycle's measured heat, which includes the film's condensation: 72% for Al₂O₃. RPBE has no dispersion term, so can put a state that dispersion binds, as it does a large adsorbed molecule, far too high. The methods' agreement is therefore also counted without it."], "members": [{"member": "Br", "note": "Its own record lists a doubt.", "r²SCAN+rVV10": 0.71, "HSE06-D3(BJ)": 0.67, "rev-vdW-DF2": 0.59, "RPBE": 0.5, "ωB97M-V": 0.8}, {"member": "Cl", "note": "No path was found."}, {"member": "I", "note": "Its own record lists a doubt.", "r²SCAN+rVV10": 0.46, "HSE06-D3(BJ)": 0.49, "rev-vdW-DF2": 0.47, "RPBE": 0.87, "ωB97M-V": 0.51}, {"member": "NEtMe", "note": "Its own record lists a doubt.", "r²SCAN+rVV10": 0.01, "HSE06-D3(BJ)": 0.03, "rev-vdW-DF2": 0.02, "RPBE": 0.13, "ωB97M-V": 0.04}, {"member": "NEt₂", "note": "A path with no barrier was found."}, {"member": "OEt (monomer)", "note": "A path with no barrier was found."}, {"member": "OMe (monomer)", "r²SCAN+rVV10": 0.0, "HSE06-D3(BJ)": 0.01, "rev-vdW-DF2": 0.0, "RPBE": 0.02, "ωB97M-V": 0.02}, {"member": "OiPr (monomer)", "note": "No saddle was found, and the barrier is unknown."}], "agreement": {"margin": 0.03, "all methods but RPBE": {"on_each_member's_sign": {"agree": 2, "disagree": 0, "too_close_to_tell": 2}, "on_each_pair's_order": {"agree": 5, "disagree": 0, "too_close_to_tell": 1}}, "all methods": {"on_each_member's_sign": {"agree": 2, "disagree": 0, "too_close_to_tell": 2}, "on_each_pair's_order": {"agree": 4, "disagree": 1, "too_close_to_tell": 1}}, "HSE06-D3(BJ) against r²SCAN+rVV10": {"on_each_member's_sign": {"agree": 2, "disagree": 0, "too_close_to_tell": 2}, "on_each_pair's_order": {"agree": 5, "disagree": 0, "too_close_to_tell": 1}, "mean_difference": 0.005, "mean_absolute_difference_as_percent_of_the_mean_size": 8.5, "mean_absolute_difference_in_changes_between_members_as_percent_of_their_mean_size": 8.5}, "rev-vdW-DF2 against r²SCAN+rVV10": {"on_each_member's_sign": {"agree": 2, "disagree": 0, "too_close_to_tell": 2}, "on_each_pair's_order": {"agree": 5, "disagree": 0, "too_close_to_tell": 1}, "mean_difference": -0.025, "mean_absolute_difference_as_percent_of_the_mean_size": 11.9, "mean_absolute_difference_in_changes_between_members_as_percent_of_their_mean_size": 15.5}, "ωB97M-V against r²SCAN+rVV10": {"on_each_member's_sign": {"agree": 2, "disagree": 0, "too_close_to_tell": 2}, "on_each_pair's_order": {"agree": 5, "disagree": 0, "too_close_to_tell": 1}, "mean_difference": 0.0475, "mean_absolute_difference_as_percent_of_the_mean_size": 16.1, "mean_absolute_difference_in_changes_between_members_as_percent_of_their_mean_size": 8.9}, "RPBE against r²SCAN+rVV10": {"on_each_member's_sign": {"agree": 2, "disagree": 0, "too_close_to_tell": 2}, "on_each_pair's_order": {"agree": 4, "disagree": 1, "too_close_to_tell": 1}, "mean_difference": 0.085, "mean_absolute_difference_as_percent_of_the_mean_size": 64.4, "mean_absolute_difference_in_changes_between_members_as_percent_of_their_mean_size": 76.0}}}, {"quantity": "the largest rise on the whole way from the reactants to the products, any desorption included, in eV", "methods_and_checks": ["Plane-wave PAW DFT on slabs in the DFT code, with no zero-point terms. A learned potential proposed the structures, r²SCAN+rVV10 converged them, and any other method is a single point on those. This sort of step missed our check against measurements. Against 4 measured apparent activation energies, of silanes with silica's OH and of water with Al–CH₃, with zero-point terms added, r²SCAN+rVV10 was off by 0.27 eV on average (31% of their mean size), and too low in 2. On the same structures the error was 0.26 eV (30%) in HSE06-D3(BJ), 0.28 eV (33%) in rev-vdW-DF2, 0.48 eV (56%) in RPBE. Of 5 differences over 0.3 eV between those cases, r²SCAN+rVV10 had the right sign in 3, and was off by 0.45 eV (55%) on average. One reference was measured in supercritical CO₂, and one is our slope through two measured rates. No barrier of a metal precursor, or on a nitride, was checked. As a rough test of energies, one molecule's ligand exchanges in r²SCAN+rVV10 released this share of a whole cycle's measured heat, which includes the film's condensation: 72% for Al₂O₃. RPBE has no dispersion term, so can put a state that dispersion binds, as it does a large adsorbed molecule, far too high. The methods' agreement is therefore also counted without it."], "members": [{"member": "Br", "note": "Its own record lists a doubt.", "r²SCAN+rVV10": 0.71, "HSE06-D3(BJ)": 0.67, "rev-vdW-DF2": 0.59, "RPBE": 0.87, "ωB97M-V": 0.8}, {"member": "Cl", "note": "No path was found."}, {"member": "I", "note": "Its own record lists a doubt.", "r²SCAN+rVV10": 0.7, "HSE06-D3(BJ)": 0.8, "rev-vdW-DF2": 0.53, "RPBE": 1.05, "ωB97M-V": 0.7}, {"member": "NEtMe", "note": "Other bonds changed too, so its value isn't this step's."}, {"member": "NEt₂", "note": "A path with no barrier was found. The rise from the adsorbed complex is unknown."}, {"member": "OEt (monomer)", "note": "A path with no barrier was found. The rise from the adsorbed complex is unknown."}, {"member": "OMe (monomer)", "r²SCAN+rVV10": 0.88, "HSE06-D3(BJ)": 0.78, "rev-vdW-DF2": 0.8, "RPBE": 0.23, "ωB97M-V": 0.87}, {"member": "OiPr (monomer)", "note": "No saddle was found, and the barrier is unknown."}], "agreement": {"margin": 0.03, "all methods but RPBE": {"on_each_member's_sign": {"agree": 3, "disagree": 0}, "on_each_pair's_order": {"agree": 1, "disagree": 1, "too_close_to_tell": 1}}, "all methods": {"on_each_member's_sign": {"agree": 3, "disagree": 0}, "on_each_pair's_order": {"agree": 0, "disagree": 3}}, "HSE06-D3(BJ) against r²SCAN+rVV10": {"on_each_member's_sign": {"agree": 3, "disagree": 0}, "on_each_pair's_order": {"agree": 1, "disagree": 0, "too_close_to_tell": 2}, "mean_difference": -0.0133, "mean_absolute_difference_as_percent_of_the_mean_size": 10.5, "mean_absolute_difference_in_changes_between_members_as_percent_of_their_mean_size": 111.1}, "rev-vdW-DF2 against r²SCAN+rVV10": {"on_each_member's_sign": {"agree": 3, "disagree": 0}, "on_each_pair's_order": {"agree": 2, "disagree": 0, "too_close_to_tell": 1}, "mean_difference": -0.123, "mean_absolute_difference_as_percent_of_the_mean_size": 16.2, "mean_absolute_difference_in_changes_between_members_as_percent_of_their_mean_size": 50.0}, "ωB97M-V against r²SCAN+rVV10": {"on_each_member's_sign": {"agree": 3, "disagree": 0}, "on_each_pair's_order": {"agree": 2, "disagree": 0, "too_close_to_tell": 1}, "mean_difference": 0.0267, "mean_absolute_difference_as_percent_of_the_mean_size": 4.4, "mean_absolute_difference_in_changes_between_members_as_percent_of_their_mean_size": 55.6}, "RPBE against r²SCAN+rVV10": {"on_each_member's_sign": {"agree": 3, "disagree": 0}, "on_each_pair's_order": {"agree": 0, "disagree": 2, "too_close_to_tell": 1}, "mean_difference": -0.0467, "mean_absolute_difference_as_percent_of_the_mean_size": 50.7, "mean_absolute_difference_in_changes_between_members_as_percent_of_their_mean_size": 555.6}}}, {"quantity": "the saddle's energy from the gas, in eV", "methods_and_checks": ["Plane-wave PAW DFT on slabs in the DFT code, with no zero-point terms. A learned potential proposed the structures, r²SCAN+rVV10 converged them, and any other method is a single point on those. This sort of step missed our check against measurements. Against 4 measured apparent activation energies, of silanes with silica's OH and of water with Al–CH₃, with zero-point terms added, r²SCAN+rVV10 was off by 0.27 eV on average (31% of their mean size), and too low in 2. On the same structures the error was 0.26 eV (30%) in HSE06-D3(BJ), 0.28 eV (33%) in rev-vdW-DF2, 0.48 eV (56%) in RPBE. Of 5 differences over 0.3 eV between those cases, r²SCAN+rVV10 had the right sign in 3, and was off by 0.45 eV (55%) on average. One reference was measured in supercritical CO₂, and one is our slope through two measured rates. No barrier of a metal precursor, or on a nitride, was checked. As a rough test of energies, one molecule's ligand exchanges in r²SCAN+rVV10 released this share of a whole cycle's measured heat, which includes the film's condensation: 72% for Al₂O₃. RPBE has no dispersion term, so can put a state that dispersion binds, as it does a large adsorbed molecule, far too high. The methods' agreement is therefore also counted without it."], "members": [{"member": "Br", "note": "Its own record lists a doubt.", "r²SCAN+rVV10": -0.4, "HSE06-D3(BJ)": -0.55, "rev-vdW-DF2": -0.24, "RPBE": 0.87, "ωB97M-V": -0.4}, {"member": "Cl", "note": "No path was found."}, {"member": "I", "note": "Its own record lists a doubt.", "r²SCAN+rVV10": -0.59, "HSE06-D3(BJ)": -0.82, "rev-vdW-DF2": -0.39, "RPBE": 1.05, "ωB97M-V": -0.66}, {"member": "NEtMe", "note": "Its own record lists a doubt.", "r²SCAN+rVV10": -1.24, "HSE06-D3(BJ)": -1.27, "rev-vdW-DF2": -1.11, "RPBE": 0.64, "ωB97M-V": -1.12}, {"member": "NEt₂", "note": "A path with no barrier was found."}, {"member": "OEt (monomer)", "note": "A path with no barrier was found."}, {"member": "OMe (monomer)", "r²SCAN+rVV10": -1.5, "HSE06-D3(BJ)": -1.38, "rev-vdW-DF2": -1.24, "RPBE": 0.14, "ωB97M-V": -1.35}, {"member": "OiPr (monomer)", "note": "No saddle was found, and the barrier is unknown."}], "agreement": {"margin": 0.03, "all methods but RPBE": {"on_each_member's_sign": {"agree": 4, "disagree": 0}, "on_each_pair's_order": {"agree": 6, "disagree": 0}}, "all methods": {"on_each_member's_sign": {"agree": 0, "disagree": 4}, "on_each_pair's_order": {"agree": 5, "disagree": 1}}, "HSE06-D3(BJ) against r²SCAN+rVV10": {"on_each_member's_sign": {"agree": 4, "disagree": 0}, "on_each_pair's_order": {"agree": 6, "disagree": 0}, "mean_difference": -0.0725, "mean_absolute_difference_as_percent_of_the_mean_size": 14.2, "mean_absolute_difference_in_changes_between_members_as_percent_of_their_mean_size": 29.6}, "rev-vdW-DF2 against r²SCAN+rVV10": {"on_each_member's_sign": {"agree": 4, "disagree": 0}, "on_each_pair's_order": {"agree": 6, "disagree": 0}, "mean_difference": 0.187, "mean_absolute_difference_as_percent_of_the_mean_size": 20.1, "mean_absolute_difference_in_changes_between_members_as_percent_of_their_mean_size": 10.9}, "ωB97M-V against r²SCAN+rVV10": {"on_each_member's_sign": {"agree": 4, "disagree": 0}, "on_each_pair's_order": {"agree": 6, "disagree": 0}, "mean_difference": 0.05, "mean_absolute_difference_as_percent_of_the_mean_size": 9.1, "mean_absolute_difference_in_changes_between_members_as_percent_of_their_mean_size": 19.7}, "RPBE against r²SCAN+rVV10": {"on_each_member's_sign": {"agree": 0, "disagree": 4}, "on_each_pair's_order": {"agree": 5, "disagree": 1}, "mean_difference": 1.61, "mean_absolute_difference_as_percent_of_the_mean_size": 172.4, "mean_absolute_difference_in_changes_between_members_as_percent_of_their_mean_size": 46.3}}}, {"quantity": "the adsorption energy, in eV", "methods_and_checks": ["Plane-wave PAW DFT on slabs in the DFT code, with no zero-point terms. A learned potential proposed the structures, r²SCAN+rVV10 converged them, and any other method is a single point on those. This sort of step missed our check against measurements. Against 4 measured apparent activation energies, of silanes with silica's OH and of water with Al–CH₃, with zero-point terms added, r²SCAN+rVV10 was off by 0.27 eV on average (31% of their mean size), and too low in 2. On the same structures the error was 0.26 eV (30%) in HSE06-D3(BJ), 0.28 eV (33%) in rev-vdW-DF2, 0.48 eV (56%) in RPBE. Of 5 differences over 0.3 eV between those cases, r²SCAN+rVV10 had the right sign in 3, and was off by 0.45 eV (55%) on average. One reference was measured in supercritical CO₂, and one is our slope through two measured rates. No barrier of a metal precursor, or on a nitride, was checked. As a rough test of energies, one molecule's ligand exchanges in r²SCAN+rVV10 released this share of a whole cycle's measured heat, which includes the film's condensation: 72% for Al₂O₃. RPBE has no dispersion term, so can put a state that dispersion binds, as it does a large adsorbed molecule, far too high. The methods' agreement is therefore also counted without it."], "members": [{"member": "Br", "note": "Its own record lists a doubt.", "r²SCAN+rVV10": -1.11, "HSE06-D3(BJ)": -1.22, "rev-vdW-DF2": -0.83, "RPBE": 0.37, "ωB97M-V": -1.19}, {"member": "Cl", "r²SCAN+rVV10": -1.19, "HSE06-D3(BJ)": -1.22, "rev-vdW-DF2": -0.92, "RPBE": 0.2, "ωB97M-V": -1.24}, {"member": "I", "note": "Its own record lists a doubt.", "r²SCAN+rVV10": -1.05, "HSE06-D3(BJ)": -1.31, "rev-vdW-DF2": -0.86, "RPBE": 0.18, "ωB97M-V": -1.17}, {"member": "NEtMe", "note": "Its own record lists a doubt.", "r²SCAN+rVV10": -1.25, "HSE06-D3(BJ)": -1.3, "rev-vdW-DF2": -1.13, "RPBE": 0.51, "ωB97M-V": -1.16}, {"member": "NEt₂", "note": "Its own record lists a doubt.", "r²SCAN+rVV10": -1.24, "HSE06-D3(BJ)": -1.25, "rev-vdW-DF2": -1.06, "RPBE": 0.64, "ωB97M-V": -1.24}, {"member": "OEt (monomer)", "r²SCAN+rVV10": -1.75, "HSE06-D3(BJ)": -1.61, "rev-vdW-DF2": -1.42, "RPBE": 0.57, "ωB97M-V": -1.67}, {"member": "OMe (monomer)", "r²SCAN+rVV10": -1.5, "HSE06-D3(BJ)": -1.39, "rev-vdW-DF2": -1.24, "RPBE": 0.13, "ωB97M-V": -1.37}, {"member": "OiPr (monomer)", "note": "Its own record lists a doubt.", "r²SCAN+rVV10": -1.69, "HSE06-D3(BJ)": -1.64, "rev-vdW-DF2": -1.43, "RPBE": 0.46, "ωB97M-V": -1.7}], "agreement": {"margin": 0.03, "all methods but RPBE": {"on_each_member's_sign": {"agree": 8, "disagree": 0}, "on_each_pair's_order": {"agree": 17, "disagree": 5, "too_close_to_tell": 6}}, "all methods": {"on_each_member's_sign": {"agree": 0, "disagree": 8}, "on_each_pair's_order": {"agree": 8, "disagree": 19, "too_close_to_tell": 1}}, "HSE06-D3(BJ) against r²SCAN+rVV10": {"on_each_member's_sign": {"agree": 8, "disagree": 0}, "on_each_pair's_order": {"agree": 19, "disagree": 3, "too_close_to_tell": 6}, "mean_difference": -0.02, "mean_absolute_difference_as_percent_of_the_mean_size": 7.1, "mean_absolute_difference_in_changes_between_members_as_percent_of_their_mean_size": 48.3}, "rev-vdW-DF2 against r²SCAN+rVV10": {"on_each_member's_sign": {"agree": 8, "disagree": 0}, "on_each_pair's_order": {"agree": 25, "disagree": 0, "too_close_to_tell": 3}, "mean_difference": 0.236, "mean_absolute_difference_as_percent_of_the_mean_size": 17.5, "mean_absolute_difference_in_changes_between_members_as_percent_of_their_mean_size": 25.3}, "ωB97M-V against r²SCAN+rVV10": {"on_each_member's_sign": {"agree": 8, "disagree": 0}, "on_each_pair's_order": {"agree": 21, "disagree": 1, "too_close_to_tell": 6}, "mean_difference": 0.005, "mean_absolute_difference_as_percent_of_the_mean_size": 5.2, "mean_absolute_difference_in_changes_between_members_as_percent_of_their_mean_size": 34.3}, "RPBE against r²SCAN+rVV10": {"on_each_member's_sign": {"agree": 0, "disagree": 8}, "on_each_pair's_order": {"agree": 9, "disagree": 17, "too_close_to_tell": 2}, "mean_difference": 1.73, "mean_absolute_difference_as_percent_of_the_mean_size": 128.4, "mean_absolute_difference_in_changes_between_members_as_percent_of_their_mean_size": 146.0}}}, {"quantity": "the reaction energy, in eV", "methods_and_checks": ["Plane-wave PAW DFT on slabs in the DFT code, with no zero-point terms. A learned potential proposed the structures, r²SCAN+rVV10 converged them, and any other method is a single point on those. This sort of step missed our check against measurements. Against 4 measured apparent activation energies, of silanes with silica's OH and of water with Al–CH₃, with zero-point terms added, r²SCAN+rVV10 was off by 0.27 eV on average (31% of their mean size), and too low in 2. On the same structures the error was 0.26 eV (30%) in HSE06-D3(BJ), 0.28 eV (33%) in rev-vdW-DF2, 0.48 eV (56%) in RPBE. Of 5 differences over 0.3 eV between those cases, r²SCAN+rVV10 had the right sign in 3, and was off by 0.45 eV (55%) on average. One reference was measured in supercritical CO₂, and one is our slope through two measured rates. No barrier of a metal precursor, or on a nitride, was checked. As a rough test of energies, one molecule's ligand exchanges in r²SCAN+rVV10 released this share of a whole cycle's measured heat, which includes the film's condensation: 72% for Al₂O₃. RPBE has no dispersion term, so can put a state that dispersion binds, as it does a large adsorbed molecule, far too high. The methods' agreement is therefore also counted without it."], "members": [{"member": "Br", "note": "Its own record lists a doubt. In RPBE another of its products lies lower.", "r²SCAN+rVV10": -0.63, "HSE06-D3(BJ)": -0.74, "rev-vdW-DF2": -0.49, "RPBE": 0.23, "ωB97M-V": -0.75}, {"member": "Cl", "r²SCAN+rVV10": -0.65, "HSE06-D3(BJ)": -0.73, "rev-vdW-DF2": -0.51, "RPBE": 0.16, "ωB97M-V": -0.75}, {"member": "I", "note": "Its own record lists a doubt. In RPBE another of its products lies lower.", "r²SCAN+rVV10": -0.75, "HSE06-D3(BJ)": -0.9, "rev-vdW-DF2": -0.62, "RPBE": 0.19, "ωB97M-V": -0.93}, {"member": "NEtMe", "note": "Its own record lists a doubt.", "r²SCAN+rVV10": -2.04, "HSE06-D3(BJ)": -2.07, "rev-vdW-DF2": -1.83, "RPBE": -0.69, "ωB97M-V": -2.09}, {"member": "NEt₂", "note": "Its own record lists a doubt.", "r²SCAN+rVV10": -2.16, "HSE06-D3(BJ)": -2.17, "rev-vdW-DF2": -1.92, "RPBE": -0.65, "ωB97M-V": -2.21}, {"member": "OEt (monomer)", "note": "In RPBE another of its products lies lower.", "r²SCAN+rVV10": -1.34, "HSE06-D3(BJ)": -1.36, "rev-vdW-DF2": -1.14, "RPBE": -0.04, "ωB97M-V": -1.36}, {"member": "OMe (monomer)", "r²SCAN+rVV10": -1.2, "HSE06-D3(BJ)": -1.2, "rev-vdW-DF2": -1.0, "RPBE": -0.19, "ωB97M-V": -1.18}, {"member": "OiPr (monomer)", "note": "Its own record lists a doubt.", "r²SCAN+rVV10": -1.42, "HSE06-D3(BJ)": -1.43, "rev-vdW-DF2": -1.2, "RPBE": -0.03, "ωB97M-V": -1.44}], "agreement": {"margin": 0.03, "all methods but RPBE": {"on_each_member's_sign": {"agree": 8, "disagree": 0}, "on_each_pair's_order": {"agree": 27, "disagree": 0, "too_close_to_tell": 1}}, "all methods": {"on_each_member's_sign": {"agree": 4, "disagree": 3, "too_close_to_tell": 1}, "on_each_pair's_order": {"agree": 22, "disagree": 3, "too_close_to_tell": 3}}, "HSE06-D3(BJ) against r²SCAN+rVV10": {"on_each_member's_sign": {"agree": 8, "disagree": 0}, "on_each_pair's_order": {"agree": 27, "disagree": 0, "too_close_to_tell": 1}, "mean_difference": -0.0512, "mean_absolute_difference_as_percent_of_the_mean_size": 4.0, "mean_absolute_difference_in_changes_between_members_as_percent_of_their_mean_size": 8.9}, "rev-vdW-DF2 against r²SCAN+rVV10": {"on_each_member's_sign": {"agree": 8, "disagree": 0}, "on_each_pair's_order": {"agree": 27, "disagree": 0, "too_close_to_tell": 1}, "mean_difference": 0.185, "mean_absolute_difference_as_percent_of_the_mean_size": 14.5, "mean_absolute_difference_in_changes_between_members_as_percent_of_their_mean_size": 7.0}, "ωB97M-V against r²SCAN+rVV10": {"on_each_member's_sign": {"agree": 8, "disagree": 0}, "on_each_pair's_order": {"agree": 27, "disagree": 0, "too_close_to_tell": 1}, "mean_difference": -0.065, "mean_absolute_difference_as_percent_of_the_mean_size": 5.5, "mean_absolute_difference_in_changes_between_members_as_percent_of_their_mean_size": 10.8}, "RPBE against r²SCAN+rVV10": {"on_each_member's_sign": {"agree": 4, "disagree": 3, "too_close_to_tell": 1}, "on_each_pair's_order": {"agree": 22, "disagree": 3, "too_close_to_tell": 3}, "mean_difference": 1.15, "mean_absolute_difference_as_percent_of_the_mean_size": 90.0, "mean_absolute_difference_in_changes_between_members_as_percent_of_their_mean_size": 45.8}}}]}